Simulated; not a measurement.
{"formula": "Y2CSb", "space_group": "R-3m", "property": "Bader charges", "method": {"name": "r²SCAN, with Bader's analysis of the density", "program": "our DFT code", "known_error": "In our tests on over 100 crystals, our DFT code's and VASP's mean charges of an element differed by 0.01 e in the median, and by about 0.3 e at most, in perchlorates, where our DFT code's match a calculation with all the electrons."}, "notes": ["A Bader charge is not an oxidation state: in a salt it's usually smaller, and in an alloy it also counts how the atoms share the space.", "Our own script averages the atoms' charges, and gives any maximum of the density on a bond between two like atoms of a non-metal or metalloid to those atoms.", "Electrons between the atoms, as in an electride, count as an atom's unless the density has a maximum there.", "The values leave out spin–orbit coupling."], "structure": {"cell": {"a": 3.694, "c": 22.452}, "sites": [["Y", "6c", 0, 0, 0.274], ["C", "3a", 0, 0, 0], ["Sb", "3b", 0, 0, 0.5]], "relaxed_in": "r²SCAN", "starting_structure": "a calculated one from the Alexandria database"}, "values": {"mean_charges_e": {"Y": 1.75, "C": -2.31, "Sb": -1.19}, "mean_basin_volumes_Å3": {"Y": 15.4, "C": 21.0, "Sb": 36.6}}, "ground_state": {"method": "r²SCAN", "program": "our DFT code", "energy_above_hull_meV_per_atom": 136, "magnetic_order": "none"}, "run_times": {"this_property": ["Our DFT code, r²SCAN single point with Bader charges (4 atoms, 2,700 k-points): 36 s on 4 vCPUs (Intel Xeon)."]}}